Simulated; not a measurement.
{"subject": "Segregation of H to the coincidence interface of Rh(111) with O-terminated α-quartz SiO2(0001)", "series": ["Guests at the coincidence interface of Rh(111) with O-terminated α-quartz SiO2(0001), in which the guest changes", "H at the interfaces of Rh (fcc), in which the other material or the faces that meet changes"], "method": "Plane-wave PAW r²SCAN, at a cutoff of 540 eV, with no spin–orbit coupling, zero-point energy or entropy. The periodic cell has 160 sites and one guest for every 0.81 nm² of the interface, 9.7 Å from its images. Its size is fixed, and its second interface, whose atoms are held, is 14.8 Å away across the Rh. The learned potential PET-MAD proposed forms at the interface from 100 starts, and from more in a second search. r²SCAN relaxed 8 of those forms, mostly the likeliest to be lowest. The perfect crystal, in a cell of 108 sites, was searched likewise. The starts had the guest both on sites and in holes, and an atom that it replaces goes to the perfect crystal. A guest beside a vacancy wasn't tried, and a large one may lie lower there. Nor was it tried on the sites of the SiO2 or inside that, where it may lie lower. Relaxations ran to 0.015 eV/Å, looser than the program's default, on 6 k-points with a Gaussian smearing of 0.25 eV. Each energy is a single point on 28 k-points, at a smearing of 0.15 eV, with a search for lower electronic states, extrapolated to no smearing. In those the program solves a few k-points and interpolates to the rest, which isn't its default, and the search's trials take a coarser mesh. The other cells' meshes are about as dense. The other methods are such single points on r²SCAN's lowest structures, scaled to their own volume of Rh: PBEsol (510 eV, lengths × 0.9943) and RPBE (510 eV, lengths × 1.0142). Neighbours are an element's atoms up to 1.25 times as far as its nearest. A segregation energy is a form's energy less that of the guest's lowest form in the perfect crystal, so a negative one means that the interface binds it. Whether the guest would dissolve or precipitate isn't tested.", "known_errors": "In our tests on 6 cases at interfaces, twice the area moved the lowest segregation energy by 0.04 eV on average (8% of the mean size, and at most 0.11 eV), and the change in the work of separation by 0.07 eV on average (8% of the mean size, and at most 0.18 eV). Harder searches on other potentials found a form over 0.05 eV lower, in the bulk or at the interface, in none of 20 random cases, and on the faces in 4 of 20. None of those tests had a compound wire or SiO2. ", "lab_check": "Too few measurements could be compared to pass or fail our segregation energies at interfaces. Against the only one, a loosely measured enthalpy at Al's interface with Al₂O₃, r²SCAN bound the guest too weakly, by 57% of the measured size.", "clean_interface": {"method": "r²SCAN", "surface_cells_of_wire_and_partner": [13, 4], "angle_between_their_shortest_lattice_vectors_deg": 13.9, "wire_strain_percent": 0, "partner_principal_strains_percent": [-1.5, -1.5], "wire_thickness_A": 14.8, "partner_thickness_A": 11.1, "wire_atoms_in_a_full_layer": 13, "wire_atoms_added_at_the_interface": 1, "wires_outer_layers": [{"atoms": 1, "spacing_from_the_partners_first_layer_A": -0.61}, {"atoms": 13, "spacing_from_the_partners_first_layer_A": 1.71}], "pairs_across_the_interface": {"Rh-O": {"shortest_A": 1.97, "within_2.5_A": {"pairs_per_nm2": 20.9, "mean_A": 2.13}}, "Rh-Si": {"shortest_A": 2.73, "within_3.04_A": {"pairs_per_nm2": 3.7, "mean_A": 2.9}}}, "parted_face": "The faces keep the interface's own arrangement or number of atoms, so they aren't both perfect.", "work_of_adhesion_against_a_perfect_face_J_m2": 3.69, "work_of_parting_one_layer_within_the_wire_J_m2": 4.72, "bonds_that_the_partners_bare_face_formed_A": {"O-O": [1.61, 1.61, 1.61, 1.61]}, "found_by": "learned potentials' searches over translations and the number of the wire's atoms, with the lowest forms relaxed in r²SCAN. The orientation and termination were chosen, and the interface was kept sharp."}, "in_the_perfect_crystal": [{"form": "interstitial", "r²SCAN": {"nearest_site_of_the_clean_cell_A": 1.9, "guest_to_neighbours_A": {"Rh": [1.94, 1.94, 1.94, 1.94, 1.94, 1.94]}, "guest_Voronoi_volume_A3": 7.3, "largest_move_of_the_host_A": 0.04, "guest_Bader_charge_e": -0.1}}, {"form": "interstitial", "r²SCAN": {"nearest_site_of_the_clean_cell_A": 1.64, "guest_to_neighbours_A": {"Rh": [1.74, 1.74, 1.74, 1.74]}, "guest_Voronoi_volume_A3": 8.3, "largest_move_of_the_host_A": 0.1, "guest_Bader_charge_e": -0.18, "above_the_lowest_eV": 0.24}}], "at_the_interface": [{"form": "off its site, 1.7 Å from the plane, towards the SiO2, with one Rh site left empty 2.2 Å away", "such_places_per_nm2": 1.23, "r²SCAN": {"site_without_the_guest": {"neighbours": "4 O at a mean 2.05 Å and 1 Rh at a mean 2.46 Å", "Voronoi_volume_A3": 12.4}, "guest_off_that_site_A": 2.16, "guest_to_neighbours_A": {"O": [0.97]}, "guest_Voronoi_volume_A3": 11.1, "largest_move_of_the_host_A": 0.35, "guest_Bader_charge_e": 0.64, "segregation_energy_eV": -1.46}}, {"form": "interstitial, 1.3 Å from the plane, towards the SiO2", "such_places_per_nm2": 1.23, "r²SCAN": {"nearest_site_of_the_clean_cell_A": 0.98, "guest_to_neighbours_A": {"O": [1.02]}, "guest_Voronoi_volume_A3": 10.3, "largest_move_of_the_host_A": 0.64, "guest_Bader_charge_e": 0.67, "segregation_energy_eV": -1.25}}, {"form": "interstitial, 1.4 Å from the plane, towards the SiO2", "such_places_per_nm2": 1.23, "r²SCAN": {"nearest_site_of_the_clean_cell_A": 1.4, "guest_to_neighbours_A": {"O": [0.99]}, "guest_Voronoi_volume_A3": 10.1, "largest_move_of_the_host_A": 0.78, "guest_Bader_charge_e": 0.64, "segregation_energy_eV": -0.86}}, {"form": "interstitial, on the plane", "such_places_per_nm2": 1.23, "r²SCAN": {"nearest_site_of_the_clean_cell_A": 1.72, "guest_to_neighbours_A": {"Rh": [1.76, 1.82, 1.83]}, "guest_Voronoi_volume_A3": 11.5, "largest_move_of_the_host_A": 0.08, "guest_Bader_charge_e": -0.12, "segregation_energy_eV": -0.53}}, {"form": "interstitial, on the plane", "such_places_per_nm2": 1.23, "r²SCAN": {"nearest_site_of_the_clean_cell_A": 1.66, "guest_to_neighbours_A": {"Rh": [1.75, 1.78, 1.85], "O": [2.37, 2.82]}, "guest_Voronoi_volume_A3": 10.8, "largest_move_of_the_host_A": 0.9, "guest_Bader_charge_e": -0.13, "segregation_energy_eV": -0.5}}, {"form": "interstitial, on the plane", "such_places_per_nm2": 1.23, "r²SCAN": {"nearest_site_of_the_clean_cell_A": 1.65, "guest_to_neighbours_A": {"Rh": [1.73, 1.75, 1.94]}, "guest_Voronoi_volume_A3": 10.3, "largest_move_of_the_host_A": 0.86, "guest_Bader_charge_e": -0.11, "segregation_energy_eV": -0.4}}], "lowest_form": {"segregation_energy_eV": {"r²SCAN": -1.46, "PBEsol": -1.65, "RPBE": -1.94}, "agreement": "The methods agree on the sign. In r²SCAN, PBEsol and RPBE the interface binds the guest. They span 0.48 eV, or 25% of the largest."}, "cohesion": {"method": "The cell is parted between its two materials by 13 Å of vacuum, with a dipole correction, and relaxed. The change in the work of separation is the guest's energy on the faces less that in its lowest form at the interface (Rice and Wang's measure), so a positive one strengthens it and a negative one embrittles it. This is ideal brittle parting, with no plasticity, and it matters only as far as the guest gathers there. r²SCAN relaxed 3 of the potential's forms on the faces. The two materials stay joined at the cell's second interface.", "lab_check": "This sort missed its lab check, of the sign of a guest's effect on adhesion. With the guest in the lowest form that counted on either face, r²SCAN (in some cases r²SCAN+rVV10) had the right sign in 12 of 13 cases where it lowers a measured adhesion, and in 6 of 11 where it raises one (3 of 11 before we found values on oxides' faces unsound, and stopped counting them). With the guest kept on the wire's face those were 9 of 13 and 9 of 11. Most of the measurements are loose, and a bare face can be far more reactive than a real one.", "doubts": ["The bare oxygen-rich face is far more reactive than a real one, and the lowest way of pairing its oxygens wasn't searched for.", "Some of these results are doubtful; see the notes after them."], "with_the_guest_on_the_face_of_the_wire": {"form": "0.9 Å beneath the outermost plane of the face of Rh, which is only of adatoms, though open to the vacuum, with one Rh site left empty 1.8 Å away", "r²SCAN": {"site_without_the_guest": {"neighbours": "3 Rh at a mean 2.45 Å"}, "guest_off_that_site_A": 1.78, "guest_to_neighbours_A": {"Rh": [1.84, 1.84, 1.85]}, "largest_move_of_the_host_A": 0.09, "guest_Bader_charge_e": -0.2, "change_in_work_function_eV": 0.56, "segregation_energy_eV": -2.27}, "change_in_work_of_separation_eV_per_guest": {"r²SCAN": -0.81, "PBEsol": -0.79, "RPBE": -0.08}, "at_this_coverage": {"r²SCAN": {"J_m2": -0.16, "percent_of_the_clean_work": -4.0}}, "agreement": "The methods agree on the sign. In r²SCAN, PBEsol and RPBE it lowers the work of this parting, which may not be the easiest. They span 0.73 eV, or 90% of the largest."}, "with_the_guest_on_the_face_of_the_other_material": "No value is given. That parting may be the easier one.", "notes_on_the_results": {"doubts": ["In r²SCAN, on the faces, the cell without the guest is magnetic, which may be an artefact.", "So its faces are metastable, and the value of a guest that disturbs them is unsure by up to about 3.2 eV.", "The clean cell has one extra Rh atom in a pocket of the oxide, which the cut leaves as a loosely bound adatom. "]}}, "structure": {"about": "The lowest form at the interface, relaxed in r²SCAN, in Å, from the guest outwards. The interface is normal to z.", "cell": [[9.406, 2.327, 0.0], [-6.718, 6.982, 0.0], [1.248, 0.172, 25.909]], "atoms": "H 0.00 0.00 0.00; O -0.29 -0.82 -0.43; O 0.18 1.65 0.85; Si 0.14 -2.29 0.21; O 2.00 1.26 -1.00; Si -1.09 1.56 1.88; O -1.16 0.06 2.50; O 1.65 -2.10 0.72; Si 1.39 2.40 0.01; Rh -0.46 -0.70 -2.64; O -2.61 0.31 -0.98; O -2.42 1.89 1.04; O -0.70 -2.82 1.48; Rh 0.85 1.57 -2.73; O -0.21 -3.27 -1.03; Rh 2.22 -0.71 -2.68; Rh -1.85 1.55 -2.63; Si -3.52 1.12 0.13; O 0.94 3.66 -0.93; Si 2.61 -2.20 2.02; O 2.48 2.96 1.04; O 2.22 -1.14 3.18; Rh 0.88 -3.00 -2.71; O -0.97 2.59 3.09; Si -1.93 -0.84 3.62; Rh -3.20 -0.69 -2.63; O 4.18 -0.44 -0.79; Rh -1.79 -2.97 -2.62; Si -2.19 -3.24 1.91; O 3.39 1.05 2.56; O -2.71 -2.05 2.88; O -4.33 0.12 1.12; Rh 3.49 1.67 -2.62; Rh -0.51 3.98 -2.42; Si 2.79 0.24 3.81; O 4.10 -1.93 1.48; Rh 0.86 0.06 -4.83; O 1.57 1.02 4.54; O -0.87 -1.33 4.72; O -4.53 2.08 -0.66; Si 4.87 -1.60 0.09; Rh -1.84 0.07 -4.82; O 2.52 -3.67 2.66; Rh -0.51 2.40 -4.75; Rh 3.57 -3.00 -2.62; O -3.10 -0.02 4.38; Rh -0.49 -2.25 -4.85; Si -0.35 3.87 3.84; Rh -4.58 1.69 -2.63; O 0.51 -3.48 4.34; Rh 4.87 -0.60 -2.66; Rh 2.23 -2.26 -4.77; O 4.86 -2.97 -0.86; Rh 2.18 2.42 -4.85; Si 0.03 -2.44 5.47; Rh 3.56 0.08 -4.85; Si -5.69 0.19 1.98; O 0.61 3.41 5.04; Rh -3.16 -2.25 -4.74; Rh -3.18 2.40 -4.79; Si 1.38 2.16 5.69; O 3.98 0.02 4.89; O 6.34 -1.12 0.57; O 1.27 -1.71 6.22; Rh -4.54 0.07 -4.76; O -5.61 1.21 3.22; O -1.80 1.28 6.22; Si -3.27 0.96 5.65; Si -5.01 2.57 3.84; O -4.03 2.28 5.09; Rh -0.49 0.86 -6.97; O 5.15 -2.26 4.46; Rh 0.86 -1.47 -6.99; Rh 4.91 -2.25 -4.76; O 0.59 1.63 7.00; O 2.84 2.63 6.15; Rh -1.83 -1.47 -6.99; O -0.77 -3.28 6.56; Rh 2.20 0.86 -6.99; Si 4.78 -1.19 5.61; Si -0.89 1.32 7.55; Rh 0.85 3.19 -6.99; Rh -3.18 0.87 -7.00; Rh -7.24 1.63 -2.69; Rh -1.84 3.19 -6.99; O 3.83 -1.84 6.72; Rh -5.89 2.39 -4.81; Si 2.37 -1.84 7.40; Rh -0.49 -3.79 -7.02; Rh 3.56 -1.46 -7.02; O -4.11 0.34 6.89; O 7.23 -2.28 2.77; Rh -4.51 -1.46 -7.00; O -0.77 -0.07 8.42; O 2.21 -0.56 8.43; O 6.10 -0.68 6.39; Rh -4.51 3.19 -6.98; O -1.62 2.38 8.58; Rh -5.86 0.86 -6.98; O 2.32 -3.17 8.28; O -2.06 -2.41 8.65; Rh 7.54 -2.25 -4.80; Rh -0.49 -0.69 -9.19; Si -5.63 0.48 7.45; Rh 0.85 1.63 -9.19; O 3.57 1.61 8.55; Rh 6.23 -1.48 -6.97; Rh 2.20 -0.70 -9.19; Rh -1.83 1.63 -9.19; Rh 0.85 -3.02 -9.19; Rh -3.17 -0.69 -9.19; Rh -1.83 -3.02 -9.19; Rh 0.76 -0.54 9.90; Rh 3.54 1.64 -9.20; Rh -0.49 3.96 -9.20; Rh 3.54 -3.02 -9.20; O -5.99 1.84 8.21; Rh -1.95 -0.47 10.15; Rh -4.52 1.63 -9.20; Rh 4.89 -0.69 -9.19; Si 7.28 -1.16 7.40; Rh -0.55 1.88 10.27; Rh 2.14 1.81 10.15; Rh -0.63 -2.86 10.17; Rh 3.41 -0.59 10.16; Rh 2.08 -2.91 10.20; Rh -3.23 1.81 10.17; Rh 0.73 4.15 10.07; O 7.11 -2.60 8.08; Rh -4.61 -0.54 10.17; Rh 0.86 0.08 -11.37; Rh -1.83 0.08 -11.40; Rh 4.80 -2.84 10.18; Rh -0.50 -2.23 -11.42; Rh -0.49 2.41 -11.40; Rh 2.18 -2.25 -11.38; Rh -7.21 1.63 -9.20; Rh 2.20 2.41 -11.39; Rh 6.07 -0.52 10.20; Rh -5.98 1.83 10.16; Rh 3.54 0.07 -11.41; Rh -3.18 -2.25 -11.37; Rh -3.18 2.41 -11.39; Rh -4.52 0.08 -11.41; Rh 0.78 1.05 12.29; Rh -0.57 -1.28 12.31; Rh -1.83 -4.58 -11.41; Rh 2.07 -1.28 12.30; Rh -1.92 1.03 12.35; Rh 4.88 -2.24 -11.39; Rh -3.26 -1.27 12.30; Rh -0.57 3.38 12.36; Rh 0.73 -3.61 12.30; Rh 3.44 1.03 12.36; Rh 2.10 3.38 12.28; Rh -5.87 2.40 -11.39; Rh -4.62 1.06 12.29; Rh -3.29 3.38 12.35; Rh 4.77 -1.29 12.28; Rh 7.47 -1.29 12.36"}, "run_times": ["relaxations with the learned potential PET-MAD, which propose the guest's sites, 4 runs (108 to 160 atoms): 84 to 1,750 s each on 16 vCPUs (AMD EPYC, Intel Xeon).", "r²SCAN relaxation, 4 runs (108 to 109 atoms): 141 to 363 s each on 8 vCPUs (AMD EPYC, Intel Xeon).", "r²SCAN single point, with a search for lower electronic states, in the DFT code, 4 runs (108 to 160 atoms): 40 to 157 s each on one H100.", "r²SCAN single point, with a search for lower electronic states, in the DFT code, 4 runs (109 to 160 atoms): 38 to 141 s each on one H200.", "PBEsol stresses of the perfect crystal, for its lattice, in the DFT code (1 atoms): 6 s on 16 vCPUs (AMD EPYC).", "PBEsol single point, with a search for lower electronic states, in the DFT code, 4 runs (108 to 160 atoms): 25 to 40 s each on one H200.", "RPBE stresses of the perfect crystal, for its lattice, in the DFT code (1 atoms): 5 s on 16 vCPUs (AMD EPYC).", "RPBE single point, with a search for lower electronic states, in the DFT code (109 atoms): 26 s on one H200.", "RPBE single point, with a search for lower electronic states, in the DFT code, 5 runs (108 to 160 atoms): 22 to 65 s each on one H100.", "r²SCAN relaxation, 5 runs (160 atoms): 18 to 65 s each on one H100.", "r²SCAN relaxation, 9 runs (160 to 161 atoms): 289 to 849 s each on 16 vCPUs (AMD EPYC, Intel Xeon).", "r²SCAN relaxation, 6 runs (160 atoms): 17 to 55 s each on one H200.", "r²SCAN single point, with a search for lower electronic states, in the DFT code, 5 runs (161 atoms): 1,306 to 1,647 s each on 16 vCPUs (AMD EPYC, Intel Xeon).", "PBEsol single point, with a search for lower electronic states, in the DFT code, 2 runs (160 atoms): 28 to 44 s each on one H100."]}